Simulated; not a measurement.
{"formula": "GeVSe3", "space_group": "P-1", "property": "band gap", "method": {"name": "HSE06, without phonons or spin–orbit coupling", "program": "dft", "known_error": "In our tests on 44 magnetic insulators of 3d metals, HSE06 missed the measured gap, mostly an edge of absorption, by 0.7 eV on average, and was usually too wide."}, "notes": ["Whether the gap is direct is judged in the zone of the magnetic cell, which is twice as large as the crystal's primitive cell and folds its bands.", "HSE06 can open a false gap in a magnetic chalcogenide, pnictide or intermetallic compound of V, Cr, Fe, Co or Ni that is really a metal, or make a real gap far too wide: in one of our tests three times the measured one.", "The remaining notes are on the crystal's structure and ground state.", "The crystal's structure is within 0.1 Å of space group R-3.", "r²SCAN+rVV10 can choose the wrong magnetic order, or give one to a crystal that really has none."], "structure": {"cell": {"a": 6.375, "b": 6.377, "c": 7.408, "alpha": 64.6, "beta": 64.39, "gamma": 60.05}, "sites": [["Ge", "2i", 0.061, 0.0609, 0.3174], ["V", "2i", 0.3339, 0.3341, 0.4981], ["Se", "2i", 0.0829, 0.4494, 0.2478], ["Se", "2i", 0.2799, 0.9172, 0.7521], ["Se", "2i", 0.4491, 0.721, 0.2472]], "relaxed_in": "r²SCAN+rVV10", "starting_structure": "a calculated one from the Alexandria database"}, "values": {"band_gap_eV": 1.81, "gap_type": "direct", "least_direct_gap_eV": 1.81}, "ground_state": {"method": "r²SCAN+rVV10", "program": "dft", "energy_above_hull_meV_per_atom": 23, "band_gap_eV": 0.62, "magnetic_order": "antiferromagnetic"}, "run_times": {"this_property": ["HSE06 single point with band energies (20 atoms, 18 k-points, bands at 9 k-points, spin-polarised): 2.0 min on 16 vCPUs (AMD EPYC)."]}}